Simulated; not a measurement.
{"formula": "ZnV3O8", "space_group": "P2_1/m", "property": "band gap", "method": {"name": "HSE06, without phonons or spin–orbit coupling", "program": "dft", "known_error": "In our tests on seven magnetic oxides of Ti or V, HSE06's gap was 0.9 to 2.2 eV wider than the measured one."}, "notes": ["HSE06's band edges were sought on its k-mesh, at points where the ground state's bands lie at or near their edges, and where its own levels pointed to a narrower gap. So a place that symmetry doesn't fix is usually taken from those bands, and is only rough.", "HSE06 can hold up moments and open a false gap in a compound that is really a metal, as many with one d electron or a mixed valence are.", "Coordinates of k are in the reciprocal axes of the conventional cell.", "The remaining notes are on the crystal's structure and ground state.", "r²SCAN+U can choose the wrong magnetic order, or give one to a crystal that really has none.", "A U can give moments to a compound with one d electron that really has none, as it does the metal SrVO₃, and VO₂, whose ions really pair."], "caution": "The crystal's structure or ground state is in some doubt; see the notes after the results.", "values": {"band_gap_eV": 2.11, "gap_type": "direct", "valence_top_at": "near k = (0, 0.45, 0.44)", "conduction_bottom_at": "near k = (0, 0.45, 0.44)", "least_direct_gap_eV": 2.11, "sizes_of_the_largest_moments_within_atomic_spheres_μB": {"V": 0.68}}, "structure": {"cell": {"a": 6.875, "b": 3.551, "c": 12.477, "beta": 94.11}, "sites": [["Zn", "2e", 0.0346, -0.25, 0.3085], ["V", "2e", 0.3117, 0.25, 0.5059], ["V", "2e", 0.6168, 0.25, 0.8746], ["V", "2e", 0.7444, 0.25, 0.1204], ["O", "2e", 0.1393, 0.25, 0.405], ["O", "2e", 0.2072, 0.25, 0.6204], ["O", "2e", 0.3307, 0.25, 0.8511], ["O", "2e", 0.4585, 0.25, 0.0939], ["O", "2e", 0.6061, 0.25, 0.5047], ["O", "2e", 0.7228, 0.25, 0.7616], ["O", "2e", 0.8114, 0.25, 0.9935], ["O", "2e", 0.9381, 0.25, 0.2096]], "relaxed_in": "r²SCAN+U (U = 1 eV on V)", "starting_structure": "a calculated one from the Open Quantum Materials Database"}, "ground_state": {"method": "r²SCAN+U", "program": "dft", "energy_above_hull_meV_per_atom": 37, "band_gap_eV": 0.85, "magnetic_order": "ferromagnetic", "kind_of_order_is_decided_in_this_method": false}, "notes_on_the_results": {"notes": ["Both edges belong to the majority spin.", "The remaining notes are on the crystal's structure and ground state.", "The crystal's relaxation moved far from the starting structure.", "The crystal lies 37 meV per atom above another structure of this formula, a measured one (COD 1525827) in space group Iba2.", "The magnetic order is undecided, since the lowest states are too close to rank with confidence."]}, "run_times": {"this_property": ["HSE06 single point with band energies (24 atoms, 30 k-points, bands at 7 k-points, spin-polarised): 94 s on 16 vCPUs (AMD EPYC)."]}}